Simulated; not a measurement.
{"formula": "Cu2Mn2O7", "space_group": "C2/c", "property": "magnetic ordering temperature, exchange couplings and magnons", "method": {"name": "r²SCAN linear response, with a classical Monte Carlo", "program": "The DFT code and UppASD 6.0.2"}, "notes": ["The spins are turned slightly, with all the electrons free to relax, and the energy is mapped on E = −Σ J e·e over pairs of unit vectors, so a positive J favours parallel spins.", "The magnons are from linear spin-wave theory without anisotropy.", "The response leaves out the U with which the crystal was relaxed.", "The Curie–Weiss temperature is much rougher than an ordering temperature, and can have the wrong sign where couplings compete.", "A coupling's neighbours are the number of such pairs that an atom of its first site has, on average.", "The remaining notes are on the crystal's structure and ground state.", "In our tests on ten oxides and oxychlorides of divalent Cu, the gap in r²SCAN with a U missed measured ones by 0.4 eV on average, and was from 1.0 too narrow to 0.4 too wide.", "r²SCAN+U can choose the wrong magnetic order, or give one to a crystal that really has none.", "Where Cu is beyond divalent, the gap and the moments can be false: r²SCAN with a U gave both to LaCuO₃, whose films are paramagnetic metals (Wang et al., arXiv:2504.07369, 2025)."], "structure": {"cell": {"a": 7.239, "b": 8.146, "c": 9.927, "beta": 111.17}, "sites": [["Cu", "8f", 0.2074, 0.0704, 0.4908], ["Mn", "8f", 0.2437, 0.2612, 0.7946], ["O", "4e", 0, 0.6751, 0.25], ["O", "8f", 0.1276, 0.0827, 0.1063], ["O", "8f", 0.2177, 0.2538, 0.3654], ["O", "8f", 0.295, 0.0895, 0.8854]], "relaxed_in": "r²SCAN+U (U = 3 eV on Cu and 1.7 eV on Mn)", "starting_structure": "a guess, made by putting other elements into another crystal's structure, and relaxing or resizing it with learned potentials"}, "values": {"neel_temperature_K": 270, "mean_field_temperature_K": 465, "curie_weiss_temperature_K": -392, "model_keeps_the_order": true, "magnon_bandwidth_meV": 299, "fastest_magnon_speed_km_per_s": 64, "slowest_magnon_speed_km_per_s": 19, "mean_spins_with_what_they_induce_μB": {"Cu": 0.74, "Mn": 1.57}, "chief_couplings": [{"pair": "Cu–Cu", "distance_Å": 2.98, "neighbours": 1, "spins": "parallel", "J_meV": -1.5}, {"pair": "Cu–Cu", "distance_Å": 3.28, "neighbours": 1, "spins": "opposed", "J_meV": 1.1}, {"pair": "Cu–Cu", "distance_Å": 5.25, "neighbours": 1, "spins": "parallel", "J_meV": 5.3}, {"pair": "Cu–Mn", "distance_Å": 3.23, "neighbours": 1, "spins": "opposed", "J_meV": -39.8}, {"pair": "Cu–Mn", "distance_Å": 3.28, "neighbours": 1, "spins": "opposed", "J_meV": -10.0}, {"pair": "Cu–Mn", "distance_Å": 3.32, "neighbours": 1, "spins": "opposed", "J_meV": -14.2}, {"pair": "Cu–Mn", "distance_Å": 3.4, "neighbours": 1, "spins": "opposed", "J_meV": -23.0}, {"pair": "Cu–Mn", "distance_Å": 3.5, "neighbours": 1, "spins": "parallel", "J_meV": -3.8}, {"pair": "Mn–Mn", "distance_Å": 3.31, "neighbours": 1, "spins": "opposed", "J_meV": -42.7}]}, "ground_state": {"method": "r²SCAN+U", "program": "dft", "energy_above_hull_meV_per_atom": 231, "magnetic_order": "antiferromagnetic"}, "notes_on_the_results": {"notes": ["In this calculation it is an insulator.", "All of one atom's couplings add up to: Cu +98.0, Mn +138 meV. In such a sum each counts as positive where it favours this order. The model fades them out between 7 and 14 Å, and each sum is of the faded ones, though the chief couplings are given whole. In the model, parallel spins lie 113 meV per spin above this order, with the structure held.", "In the model this order is stable against every small turn, so no spiral, canting or other order lies lower.", "The response is on a k-mesh of 48 points, with a smearing of 0.05 eV.", "With the same couplings, quantum spins that all had one S would have mean-field and Curie–Weiss temperatures (S + 1)/S times as large as these classical ones. But the model's moments differ in size, and if the real spins do too, no such factor holds.", "For Cr, Mn, Fe and Ni, r²SCAN's couplings are usually too strong (judging by Alaei et al., arXiv:2504.15764). Classical spins order too low, which partly hides that in the temperature.", "On Cu, r²SCAN's magnons are probably too high, as Sr₂CuO₂Cl₂'s are by nearly half."]}, "run_times": {"this_property": ["r²SCAN single point (44 atoms, 30 k-points, spin-polarised, light settings): 35 s on 16 vCPUs (AMD EPYC).", "r²SCAN single point with exchange couplings (44 atoms, 48 k-points, spin-polarised): 20 min on 16 vCPUs (Intel Xeon).", "UppASD, classical Heisenberg Monte Carlo temperature scan with the model's ground state and spin waves (16 spins and 2,724 couplings per cell, supercells of some thousands of spins): 3.9 min on 2 vCPUs (AMD EPYC).", "Together these used 5.5 vCPU-hours."]}}